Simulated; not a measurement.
{"formula": "CsSnSe3", "space_group": "P-1", "property": "point defect", "of": {"defect": "P on Se's site", "site": ["Se", "2i", 0.1851, 0.6228, 0.6148]}, "method": {"name": "HSE06 supercell at one k-point, with the atoms held where r²SCAN+rVV10 left them after a search in PBEsol, and corrected for its size", "program": "VASP 6.6.1, with our DFT code for the band gap and the permittivities, our DFT code for the step to the valence-band top, and pydefect 0.10.1 for the correction", "known_error": "Only two deep acceptors' levels were checked, which were 0.06 and 0.13 eV deeper than measured. Any check of this hybrid's levels against measurement, here or in the notes, used r²SCAN's step from the supercell's highest filled level to the valence-band top. None was repeated with the hybrid's own step, which is used here. That step is calculated in our DFT code, and is taken to be the same in VASP."}, "notes": ["Only the nearest neighbours are listed, so longer bonds may be left out.", "The remaining notes are on the crystal's structure and ground state.", "The gap in r²SCAN+rVV10 is typically 20 to 30% too narrow, by our tests."], "structure": {"cell": {"a": 7.13, "b": 7.112, "c": 8.08, "alpha": 93.55, "beta": 115.83, "gamma": 109.27}, "sites": [["Cs", "2i", 0.231, 0.1892, 0.3693], ["Sn", "2i", 0.2236, 0.5143, 0.9271], ["Se", "2i", 0.1851, 0.6228, 0.6148], ["Se", "2i", 0.228, 0.6986, 0.2115], ["Se", "2i", 0.3358, 0.2091, 0.9476]], "relaxed_in": "r²SCAN+rVV10", "starting_structure": "a calculated one from the Materials Project"}, "values": {"host_band_gap_eV": 1.89, "stable_charges": [1, 0, -1], "transition_levels": [{"charges": "+1/0", "above_valence_band_eV": null, "below_conduction_band_eV": null}, {"charges": "0/-1", "above_valence_band_eV": 1.44, "below_conduction_band_eV": 0.45}]}, "ground_state": {"method": "r²SCAN+rVV10", "program": "our DFT code", "energy_above_hull_meV_per_atom": 0, "magnetic_order": "none"}, "notes_on_the_results": {"notes": ["Charges from +1 to −1 were calculated, in a supercell of 50 atoms whose images lie 12.0 Å apart. There, at one mean-value k-point, away from Γ, VASP relaxed twelve defect structures with PBEsol, and then, with r²SCAN+rVV10, the best at each charge that the defect held. A relaxation stops, often at its first step in the second functional, once it is predicted to gain under 4 meV more in the first or 8 meV in the second, and that gain is counted. One that runs out of steps may have up to 50 meV left. The size correction (after Kumagai and Oba) uses a static permittivity of 6.0 to 12.9 by axis. Of three sites it is on the one that is lowest at a charge of −1, by 0.45 and 0.52 eV in PBEsol. Its other charges were started only there, and on another site its levels may differ.", "VASP then ran HSE06 on three of the defect's structures and on the perfect cell, with the atoms held. Those are the states that were stable in r²SCAN or might become so, and the hybrid hasn't tested any other charge. The valence-band top is the perfect cell's highest level, moved by HSE06's own step from its k-point to the true top, and the gap of 1.9 eV is HSE06's by our DFT code. These values leave out spin–orbit coupling, which hardly changes the ground state's gap. The step from the perfect cell's highest filled level to the valence-band top is 0.06 eV, by two HSE06 runs in our DFT code on r²SCAN+rVV10's structures: the perfect supercell at its one k-point, and the crystal's own cell on a k-mesh. Having only one k-point shifts that level, usually downwards through the exact exchange, and counting the step from it cancels that error.", "As the Fermi level rises through the gap, the defect's charge goes from +1 to 0, then −1. (0/−1) lies 1.44 eV above the valence-band top and 0.45 eV below the conduction-band bottom.", "At a charge of −1, it has 1 Se at 2.31 Å and 1 Sn at 2.48 Å, where Se had 1 Se at 2.40 Å and 1 Sn at 2.61 Å. At a charge of 0, with one unpaired electron and 65% of the atoms' spin on one P, it has 1 Se at 2.22 Å and 1 Sn at 2.56 Å, where Se had 1 Se at 2.40 Å and 1 Sn at 2.61 Å. At a charge of +1, it has 2 Se at 2.31 Å and 1 Sn at 2.53 Å, where Se had 1 Se at 2.40 Å and 1 Sn at 2.61 Å, and lies 0.5 Å off the site, and one Se atom has moved 1.7 Å towards the defect's site.", "With two or more holes, this defect may have a lower structure than the search found, since the atoms around it can then bond or move in more ways than were tried. So the values that this is likeliest to change aren't given, and the others are for the structures that were found."]}, "run_times": {"this_property": ["Our DFT code, r²SCAN single point, 2 runs (10 atoms): 12 s (36 k-points) and 38 s (144 k-points) on 4 vCPUs (Intel Xeon 6975P-C).", "Our DFT code, r²SCAN single point with band energies, 4 runs (10 atoms): from 12 s (36 k-points, bands at 15 k-points) to 54 s (36 k-points, bands at 146 k-points) on 4 vCPUs (Intel Xeon), summing to 2.1 min.", "Our DFT code, HSE06 single point with band energies (10 atoms, 48 k-points, bands at 1 k-point): 1.9 min on 32 vCPUs (AMD EPYC).", "Our DFT code, r²SCAN DFPT Γ-point phonons, permittivity and Born charges with their ground state (10 atoms, 48 k-points, further k-points of its own for the field's response): 4.0 min on 4 vCPUs (AMD EPYC 9R45).", "pydefect, finite-size charge corrections, 13 runs: 2 to 3 s each on 4 vCPUs, summing to 34 s.", "Our DFT code, HSE06 single point of the perfect supercell for the step to the valence-band top (50 atoms, 1 k-point): 31 s on 16 vCPUs (Intel Xeon).", "Our DFT code, HSE06 single point with band edges for the step to the valence-band top (10 atoms, 80 k-points): 33 s on 16 vCPUs (Intel Xeon).", "Its runs, timed or not, include those on the perfect crystal, and the semilocal search for the defect's structures."]}}